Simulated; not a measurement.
{"series": "ZrF*, on the clean faces of conductors", "what_changes": "the face", "about": "These values are gathered from the members' own records, and the series may have further members that aren't given here. A pair of members is compared in the methods that have both. The methods disagree on it if two put it in opposite orders, each by more than any stated margin, and it's otherwise too close to tell if one is within that margin. Signs are counted likewise. A percentage is null where the mean size is within the margin. Agreement between methods doesn't show that they're right.", "quantities": [{"quantity": "the energy of Zr(solid) + HF(g) → ZrF* + 0.5 H2(g), in eV", "methods_and_checks": ["Plane-wave PAW DFT. rev-vdW-DF2 made the structures and vibrations, from starts that learned potentials proposed, and r²SCAN+rVV10, optB88-vdW and RPBE are single points on those structures. optB88-vdW is close kin to rev-vdW-DF2, so their agreement shows little, and RPBE has no dispersion, so it binds large fragments too weakly. A star marks what is adsorbed. Each fragment is alone in its cell on a clean face, where a film that grows is crowded and rough. Energies are electronic, with no zero-point energy unless they say so. Against 9 binding energies of H, O and small molecules on Ru, Rh and Ir, derived from measurements, the mean absolute error was 0.33 eV (29% of the mean size) in rev-vdW-DF2, 0.49 (43%) in r²SCAN+rVV10, 0.33 (29%) in optB88-vdW and 0.29 (25%) in RPBE. In rev-vdW-DF2, all of them were too strong. RPBE's error is mostly that of NH₃ and two alkanes, which it binds too weakly or not at all. In rev-vdW-DF2, 7 differences between them of over 0.2 eV (0.61 on average) were 25% off, and 100% had the right sign. So rev-vdW-DF2 missed our pass mark (0.2 eV and 25%, with differences under 50% off and 85% right in sign). Trends between faces are barely tested. No measured case had a halogen, a precursor or a large ligand, or was on Mo or a compound. In all 26 whole reactions that were checked against tabulated enthalpies (of metal halides, carbonyls and RuO₄), all four methods put the way from the gaseous precursor to the film too far uphill, by a mean 1.6 to 1.9 eV a molecule (47% to 57% of the mean size). Their spread doesn't show this error, and how it's shared among the steps is unknown."], "members": [{"member": "D0₂₃-ZrAl₃(110)", "rev-vdW-DF2": -2.05, "r²SCAN+rVV10": -2.24, "optB88-vdW": -2.13, "RPBE": -2.11}, {"member": "ZrSi₂(021)", "rev-vdW-DF2": -2.79, "r²SCAN+rVV10": -3.0, "optB88-vdW": -2.83, "RPBE": -2.68}], "agreement": {"margin": 0.05, "all methods but RPBE": {"on_each_member's_sign": {"agree": 2, "disagree": 0}, "on_each_pair's_order": {"agree": 1, "disagree": 0}}, "all methods": {"on_each_member's_sign": {"agree": 2, "disagree": 0}, "on_each_pair's_order": {"agree": 1, "disagree": 0}}, "r²SCAN+rVV10 against rev-vdW-DF2": {"on_each_member's_sign": {"agree": 2, "disagree": 0}, "on_each_pair's_order": {"agree": 1, "disagree": 0}, "mean_difference": -0.2, "mean_absolute_difference_as_percent_of_the_mean_size": 8.3, "mean_absolute_difference_in_changes_between_members_as_percent_of_their_mean_size": 2.7}, "optB88-vdW against rev-vdW-DF2": {"on_each_member's_sign": {"agree": 2, "disagree": 0}, "on_each_pair's_order": {"agree": 1, "disagree": 0}, "mean_difference": -0.06, "mean_absolute_difference_as_percent_of_the_mean_size": 2.5, "mean_absolute_difference_in_changes_between_members_as_percent_of_their_mean_size": 5.4}, "RPBE against rev-vdW-DF2": {"on_each_member's_sign": {"agree": 2, "disagree": 0}, "on_each_pair's_order": {"agree": 1, "disagree": 0}, "mean_difference": 0.025, "mean_absolute_difference_as_percent_of_the_mean_size": 3.5, "mean_absolute_difference_in_changes_between_members_as_percent_of_their_mean_size": 23.0}}}]}